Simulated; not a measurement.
{"formula": "GdScS3", "space_group": "Pnma", "property": "relaxed structure and ground state", "method": {"name": "LAK", "program": "VASP 6.6.1", "in_general": "The crystal is relaxed with density functional theory in VASP, a plane-wave PAW code, using LAK, a meta-GGA functional, with spin. DFT starts from a learned potential's guess (PET-MAD or PET-OMat) where that lies near the starting structure, and from the starting structure too where the guess goes far. A few collinear magnetic orders are tried wherever a moment survives, and the relaxation keeps the starting symmetry unless such an order lowers it. All this is at 0 K, for perfectly ordered crystals, without zero-point energy, spin–orbit coupling, a Hubbard U or long-range dispersion forces. VASP gives the energies, forces and stresses, and our own optimiser moves the atoms and the cell, with the stress corrected for the finite cutoff."}, "structure": {"cell": {"a": 7.089, "b": 9.643, "c": 6.507}, "sites": [["Gd", "4c", 0.0954, 0.25, 0.4631], ["Sc", "4a", 0, 0, 0], ["S", "4c", 0.454, 0.25, 0.6386], ["S", "8d", 0.1868, 0.5685, 0.6803]], "relaxed_in": "LAK", "starting_structure": "a measured one from the Crystallography Open Database", "before_relaxation": {"space_group": "Pnma", "cell": {"a": 7.036, "b": 9.457, "c": 6.383}, "sites": [["Gd", "4c", 0.0985, 0.25, 0.4626], ["Sc", "4a", 0, 0, 0], ["S", "4c", 0.4553, 0.25, 0.6385], ["S", "8d", 0.1849, 0.5669, 0.6752]]}}, "values": {"volume_Å3_per_atom": 22.24, "density_g_per_cm3": 4.46, "formation_energy_eV_per_atom": -2.252, "band_gap_eV": 2.43, "least_direct_gap_eV": 2.43, "magnetic_order": "antiferromagnetic", "net_spin_moment_μB_per_formula_unit": 0.0, "largest_atomic_spin_moment_μB": 7.0}, "measured": ["Measured at an unlisted temperature: a = 7.036 Å, b = 9.457 Å and c = 6.383 Å (Jin et al., Journal of Solid State Chemistry 182, 1075, 2009; COD 1528608). The relaxed volume is 4.7% larger. In the measured cell, the relaxed fractional coordinates put every atom within 0.04 Å of its measured place."], "notes_on_the_results": {"notes": ["Relaxed GdScS₃: space group Pnma, 20 atoms in the primitive cell, 22.24 Å³ per atom, 4.46 g/cm³", "Neighbours: Gd has 8 S (6 at 2.78 to 2.97 and 2 at 3.44 Å) [1 more S at 4.04 Å]. Sc has 6 S (2 at 2.55, 2 at 2.59 and 2 at 2.60 Å) [ScS₆ octahedron]. S1 has 2 Sc at 2.59 Å and 2 Gd at 2.78 and 2.79 Å. S2 has 2 Sc at 2.55 and 2.60 Å and 3 Gd (1 at 2.82, 1 at 2.97 and 1 at 3.44 Å). The shortest Gd–Sc distance is 3.75 Å.", "Formation energy: −2.252 eV per atom, from ferromagnetic hcp Gd (space group P6_3/mmc), hcp Sc (space group P6_3/mmc, ferromagnetic in LAK, unlike the real metal) and orthorhombic S₈ (space group Fddd).", "Magnetism: undecided, since the lowest states are too close to rank with confidence. One has a net moment of 3.5 μB per formula unit, and the results here are for another, which is antiferromagnetic, with no net moment. Spins are parallel out to 4.50 Å, and opposed in all of the Gd–Gd pairs at 5.03 Å and in none at 5.15 Å. The spins form alternating (010) layers, 4.8 Å apart. The pairs that S bridges at over 140° are Gd–S–Gd at 6.22 Å (151°), all opposed. The moments within atomic spheres, whose radii are about 0.4 of each atom's shortest bond and so grow with it, are Gd ±7.00 μB.", "This is the lowest state found from 13 collinear starts. On the structure relaxed from parallel spins, rougher runs with fewer k-points give the states these energies in meV per Gd, by the share of Gd–Gd pairs that are opposed: this order (none at 4.50 Å, all at 5.03 Å, none at 5.15 Å, all at 6.22 Å and none at 6.51 Å), −0.4; all at 4.50 Å, none at 5.03 Å, all at 5.15 Å, all at 6.22 Å and none at 6.51 Å, −0.3; none at 4.50 Å, half at 5.03 Å, none at 5.15 Å, half at 6.22 Å and none at 6.51 Å, −0.3; all at 4.50 Å, half at 5.03 Å, all at 5.15 Å, half at 6.22 Å and none at 6.51 Å, −0.2; parallel, 0. With the full k-points, and relaxed only where that promised a gain, this state lies 0.4 meV per Gd below parallel spins. Relaxing this order promised next to no gain, so its structure is the one to which the parallel start relaxed. In the rougher runs, an opposed order at −0.4 meV per Gd has a gap in LAK that is 0.08 eV wider than parallel spins'. The list leaves out further states, from −0.1 up.", "Band gap (LAK): 2.43 eV, direct, at Γ."]}, "run_times": {"this_calculation": ["VASP, LAK single point, 11 runs (20 atoms, spin-polarised, light settings): from 7.1 min (12 k-points) to 17 min (18 k-points) on 4 vCPUs (AMD EPYC), summing to 2.0 h.", "VASP, LAK single point, 11 runs (spin-polarised): from 9.5 min (40 atoms, 9 k-points, light settings) to 23 min (40 atoms, 8 k-points, light settings) on 16 vCPUs, summing to 2.8 h.", "The learned potential PET-OMat, finite-difference Hessian to precondition DFT's relaxation (20 atoms): 10 s on 4 vCPUs (AMD EPYC).", "VASP, LAK relaxation (20 atoms, 18 k-points, spin-polarised, 4 steps): 31 min on 16 vCPUs (AMD EPYC).", "VASP, LAK single point with band energies (20 atoms, 54 k-points, bands at 61 k-points, spin-polarised): 43 min on 16 vCPUs (AMD EPYC).", "Together these used 74 vCPU-hours."]}}